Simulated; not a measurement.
{"material": "amorphous B₀.₈Dy₀.₂O₁.₅ on 4H-SiC", "family": "amorphous insulators on GaN and silicon carbide", "design": {"channel": "4H-SiC", "host": "B", "guest": "Dy", "share": 0.2, "nitrogen": 0}, "what": "one periodic stack of amorphous B₀.₈Dy₀.₂O₁.₅ and 4H-SiC(0001), with two interfaces", "formula": "Dy9B37C120H24O81Si120", "method": "Quenched from the melt with the learned potential PET-MAD, and partly relaxed in r²SCAN (our DFT code) with the channel's inner planes held. The barriers use this stack's line-up, HSE06 edges for the channel, and dielectric-dependent PBE0 edges for the vibrating glass. The channel is two mirrored halves, whose backs are capped with hydrogen and face each other across a gap.", "check_against_measurements": {"summary": "Barriers for holes were compared with 18 photoemission values from three groups, mostly of simple oxides on GaN. A change of insulator within one group's values was 0.63 eV off, against 1.03 eV for predicting no change, but among the metal oxides alone it was hardly better than predicting no change. Barriers for electrons failed the same check (1.6 eV off, no better than no change), and oxynitrides, the interface's own dipole and the other properties are unchecked.", "properties": {"barrier for holes": {"bar": "missed, with an error in a change of 0.63 eV, where 0.5 was allowed and predicting no change gives 1.03", "least_change_taken_as_resolved": "0.65 eV"}}, "failed": {"barrier for electrons": "an error in a change of 1.63 eV, against a bar of 0.50 and 1.60 for predicting no change"}}, "known_limit": "Against 12 measured cases on GaN and SiC, ten of this method's conduction edges were within about 0.8 eV, as often high as low. MgO's was about 3 eV too low, and that of an oxide of Al and Ti 1.5 eV too high. So a change in the barrier for electrons between insulators was no better than predicting none. Where our DFT code holds a lanthanide's 4f shell in the core, it uses pslibrary's PAW files with an added f projector. That projector was set by agreement with VASP, so a repeat in VASP isn't wholly independent.", "caveats": ["The learned potential treated Dy as Y. DFT has Dy with its 4f shell in the core, so the edges leave out any 4f levels.", "By our own rule, a cell is partly crystallised if its cations' strongest Bragg peak is over half a perfect crystal's. Glassy ones have 0.15 to 0.4 of it, and some lie between.", "The hybrid's gaps of these glasses can miss those of real films by about 2 eV either way. Silica's is 9.9 eV against a measured 8.9 (Afanas'ev and Stesmans, 2000), and MgO's barriers on GaN are 2.3 eV for holes and 0.1 for electrons, against a measured 1.2 and 2.8 (Supardan and colleagues, 2019)."], "quench_ps": 13.8, "partly_crystallised": false, "strongest_bragg_peak_of_the_cations": 0.214, "barriers_ev": {"electrons": 1.037, "holes": 4.344}, "r2scan_gap_at_one_k_point_ev": 2.881, "largest_force_left_ev_angstrom": 0.132, "structure_from_learned_potential": {"lattice_angstrom": [[9.228, 5.328, 0.0], [-9.228, 5.328, 0.0], [0.0, 0.0, 47.574]], "sites_fractional": [["Si", 0.0022, 0.5055, 0.5764], ["Si", 0.1659, 0.8354, 0.5757], ["Si", 0.9973, 0.9988, 0.5756], ["Si", 0.1706, 0.3401, 0.5789], ["Si", 0.3295, 0.6679, 0.5751], ["Si", 0.3348, 0.1694, 0.5755], ["Si", 0.5027, 0.5054, 0.5768], ["Si", 0.6638, 0.8401, 0.5773], ["Si", 0.4936, 0.0058, 0.5761], ["Si", 0.665, 0.3389, 0.5766], ["Si", 0.8352, 0.675, 0.5744], ["Si", 0.8324, 0.1733, 0.5774], ["C", 0.1655, 0.6695, 0.5618], ["C", 0.3309, 0.0027, 0.5616], ["C", 0.1655, 0.1688, 0.5646], ["C", 0.3348, 0.5033, 0.5627], ["C", 0.4983, 0.8394, 0.5637], ["C", 0.4993, 0.3372, 0.5626], ["C", 0.6678, 0.6747, 0.5632], ["C", 0.8322, 0.0052, 0.5638], ["C", 0.6648, 0.17, 0.5637], ["C", 0.8331, 0.5054, 0.563], ["C", 0.0009, 0.8369, 0.5616], ["C", 0.0007, 0.3361, 0.5641], ["Si", 0.1662, 0.6667, 0.5229], ["Si", 0.333, 0.0003, 0.5228], ["Si", 0.1665, 0.1674, 0.524], ["Si", 0.3332, 0.5, 0.5235], ["Si", 0.4999, 0.8345, 0.5235], ["Si", 0.4998, 0.3341, 0.5233], ["Si", 0.6665, 0.6682, 0.5234], ["Si", 0.8329, 0.0011, 0.5236], ["Si", 0.6663, 0.1671, 0.5236], ["Si", 0.8333, 0.5009, 0.5234], ["Si", 0.0004, 0.8338, 0.5226], ["Si", 0.0005, 0.3338, 0.524], ["C", 0.1667, 0.5, 0.51], ["C", 0.3333, 0.8333, 0.51], ["C", 0.1667, 1.0, 0.51], ["C", 0.3333, 0.3333, 0.51], ["C", 0.5, 0.6667, 0.51], ["C", 0.5, 0.1667, 0.51], ["C", 0.6667, 0.5, 0.51], ["C", 0.8333, 0.8333, 0.51], ["C", 0.6667, 1.0, 0.51], ["C", 0.8333, 0.3333, 0.51], ["C", 0.0, 0.6667, 0.51], ["C", 0.0, 0.1667, 0.51], ["Si", 0.1667, 0.5, 0.4702], ["Si", 0.3333, 0.8333, 0.4702], ["Si", 0.1667, 1.0, 0.4702], ["Si", 0.3333, 0.3333, 0.4702], ["Si", 0.5, 0.6667, 0.4702], ["Si", 0.5, 0.1667, 0.4702], ["Si", 0.6667, 0.5, 0.4702], ["Si", 0.8333, 0.8333, 0.4702], ["Si", 0.6667, 1.0, 0.4702], ["Si", 0.8333, 0.3333, 0.4702], ["Si", 0.0, 0.6667, 0.4702], ["Si", 0.0, 0.1667, 0.4702], ["C", 0.1667, 0.6667, 0.4569], ["C", 0.3333, 0.0, 0.4569], ["C", 0.1667, 0.1667, 0.4569], ["C", 0.3333, 0.5, 0.4569], ["C", 0.5, 0.8333, 0.4569], ["C", 0.5, 0.3333, 0.4569], ["C", 0.6667, 0.6667, 0.4569], ["C", 0.8333, 0.0, 0.4569], ["C", 0.6667, 0.1667, 0.4569], ["C", 0.8333, 0.5, 0.4569], ["C", 0.0, 0.8333, 0.4569], ["C", 0.0, 0.3333, 0.4569], ["Si", 0.1667, 0.6667, 0.4172], ["Si", 0.3333, 0.0, 0.4172], ["Si", 0.1667, 0.1667, 0.4172], ["Si", 0.3333, 0.5, 0.4172], ["Si", 0.5, 0.8333, 0.4172], ["Si", 0.5, 0.3333, 0.4172], ["Si", 0.6667, 0.6667, 0.4172], ["Si", 0.8333, 0.0, 0.4172], ["Si", 0.6667, 0.1667, 0.4172], ["Si", 0.8333, 0.5, 0.4172], ["Si", 0.0, 0.8333, 0.4172], ["Si", 0.0, 0.3333, 0.4172], ["C", 1.0, 0.5, 0.4041], ["C", 0.1667, 0.8333, 0.4041], ["C", 0.0, 0.0, 0.4041], ["C", 0.1667, 0.3333, 0.4041], ["C", 0.3333, 0.6667, 0.4041], ["C", 0.3333, 0.1667, 0.4041], ["C", 0.5, 0.5, 0.4041], ["C", 0.6667, 0.8333, 0.4041], ["C", 0.5, 1.0, 0.4041], ["C", 0.6667, 0.3333, 0.4041], ["C", 0.8333, 0.6667, 0.4041], ["C", 0.8333, 0.1667, 0.4041], ["Si", 1.0, 0.5, 0.3643], ["Si", 0.1667, 0.8333, 0.3643], ["Si", 0.0, 0.0, 0.3643], ["Si", 0.1667, 0.3333, 0.3643], ["Si", 0.3333, 0.6667, 0.3643], ["Si", 0.3333, 0.1667, 0.3643], ["Si", 0.5, 0.5, 0.3643], ["Si", 0.6667, 0.8333, 0.3643], ["Si", 0.5, 1.0, 0.3643], ["Si", 0.6667, 0.3333, 0.3643], ["Si", 0.8333, 0.6667, 0.3643], ["Si", 0.8333, 0.1667, 0.3643], ["C", 0.1667, 0.6667, 0.3511], ["C", 0.3333, 0.0, 0.3511], ["C", 0.1667, 0.1667, 0.3511], ["C", 0.3333, 0.5, 0.3511], ["C", 0.5, 0.8333, 0.3511], ["C", 0.5, 0.3333, 0.3511], ["C", 0.6667, 0.6667, 0.3511], ["C", 0.8333, 0.0, 0.3511], ["C", 0.6667, 0.1667, 0.3511], ["C", 0.8333, 0.5, 0.3511], ["C", 0.0, 0.8333, 0.3511], ["C", 0.0, 0.3333, 0.3511], ["H", 0.1667, 0.6667, 0.3286], ["H", 0.3333, 0.0, 0.3286], ["H", 0.1667, 0.1667, 0.3286], ["H", 0.3333, 0.5, 0.3286], ["H", 0.5, 0.8333, 0.3286], ["H", 0.5, 0.3333, 0.3286], ["H", 0.6667, 0.6667, 0.3286], ["H", 0.8333, 0.0, 0.3286], ["H", 0.6667, 0.1667, 0.3286], ["H", 0.8333, 0.5, 0.3286], ["H", 0.0, 0.8333, 0.3286], ["H", 0.0, 0.3333, 0.3286], ["Si", 0.994, 0.4998, 0.0011], ["Si", 0.1666, 0.8404, 0.9981], ["Si", 0.003, 0.0066, 0.0009], ["Si", 0.1645, 0.3314, 0.0024], ["Si", 0.327, 0.6652, 0.0], ["Si", 0.3266, 0.1713, 0.9989], ["Si", 0.5019, 0.5071, 0.0002], ["Si", 0.6662, 0.8309, 0.0017], ["Si", 0.5015, 0.0013, 0.998], ["Si", 0.67, 0.3374, 0.9998], ["Si", 0.8345, 0.662, 0.0005], ["Si", 0.833, 0.168, 0.9993], ["C", 0.1632, 0.6704, 0.0124], ["C", 0.3342, 0.0044, 0.0114], ["C", 0.1658, 0.1683, 0.0159], ["C", 0.3324, 0.5013, 0.0134], ["C", 0.4976, 0.8319, 0.0129], ["C", 0.4993, 0.3363, 0.0114], ["C", 0.6695, 0.6673, 0.014], ["C", 0.8315, 0.0002, 0.013], ["C", 0.6662, 0.168, 0.0126], ["C", 0.8321, 0.4996, 0.0155], ["C", 0.999, 0.8351, 0.0123], ["C", 0.9987, 0.3349, 0.0136], ["Si", 0.166, 0.668, 0.0525], ["Si", 0.3335, 0.0009, 0.0519], ["Si", 0.1668, 0.1667, 0.054], ["Si", 0.3334, 0.5004, 0.053], ["Si", 0.4993, 0.8332, 0.0526], ["Si", 0.4997, 0.3337, 0.0521], ["Si", 0.6674, 0.6665, 0.0533], ["Si", 0.833, 0.0002, 0.0529], ["Si", 0.6665, 0.1669, 0.0523], ["Si", 0.833, 0.4997, 0.0538], ["Si", 0.0002, 0.8336, 0.0524], ["Si", 0.9992, 0.3333, 0.0531], ["C", 0.1667, 0.5, 0.066], ["C", 0.3333, 0.8333, 0.066], ["C", 0.1667, 1.0, 0.066], ["C", 0.3333, 0.3333, 0.066], ["C", 0.5, 0.6667, 0.066], ["C", 0.5, 0.1667, 0.066], ["C", 0.6667, 0.5, 0.066], ["C", 0.8333, 0.8333, 0.066], ["C", 0.6667, 1.0, 0.066], ["C", 0.8333, 0.3333, 0.066], ["C", 0.0, 0.6667, 0.066], ["C", 0.0, 0.1667, 0.066], ["Si", 0.1667, 0.5, 0.1059], ["Si", 0.3333, 0.8333, 0.1059], ["Si", 0.1667, 1.0, 0.1059], ["Si", 0.3333, 0.3333, 0.1059], ["Si", 0.5, 0.6667, 0.1059], ["Si", 0.5, 0.1667, 0.1059], ["Si", 0.6667, 0.5, 0.1059], ["Si", 0.8333, 0.8333, 0.1059], ["Si", 0.6667, 1.0, 0.1059], ["Si", 0.8333, 0.3333, 0.1059], ["Si", 0.0, 0.6667, 0.1059], ["Si", 0.0, 0.1667, 0.1059], ["C", 0.1667, 0.6667, 0.1191], ["C", 0.3333, 0.0, 0.1191], ["C", 0.1667, 0.1667, 0.1191], ["C", 0.3333, 0.5, 0.1191], ["C", 0.5, 0.8333, 0.1191], ["C", 0.5, 0.3333, 0.1191], ["C", 0.6667, 0.6667, 0.1191], ["C", 0.8333, 0.0, 0.1191], ["C", 0.6667, 0.1667, 0.1191], ["C", 0.8333, 0.5, 0.1191], ["C", 0.0, 0.8333, 0.1191], ["C", 0.0, 0.3333, 0.1191], ["Si", 0.1667, 0.6667, 0.1588], ["Si", 0.3333, 0.0, 0.1588], ["Si", 0.1667, 0.1667, 0.1588], ["Si", 0.3333, 0.5, 0.1588], ["Si", 0.5, 0.8333, 0.1588], ["Si", 0.5, 0.3333, 0.1588], ["Si", 0.6667, 0.6667, 0.1588], ["Si", 0.8333, 0.0, 0.1588], ["Si", 0.6667, 0.1667, 0.1588], ["Si", 0.8333, 0.5, 0.1588], ["Si", 0.0, 0.8333, 0.1588], ["Si", 0.0, 0.3333, 0.1588], ["C", 1.0, 0.5, 0.1719], ["C", 0.1667, 0.8333, 0.1719], ["C", 0.0, 0.0, 0.1719], ["C", 0.1667, 0.3333, 0.1719], ["C", 0.3333, 0.6667, 0.1719], ["C", 0.3333, 0.1667, 0.1719], ["C", 0.5, 0.5, 0.1719], ["C", 0.6667, 0.8333, 0.1719], ["C", 0.5, 1.0, 0.1719], ["C", 0.6667, 0.3333, 0.1719], ["C", 0.8333, 0.6667, 0.1719], ["C", 0.8333, 0.1667, 0.1719], ["Si", 1.0, 0.5, 0.2117], ["Si", 0.1667, 0.8333, 0.2117], ["Si", 0.0, 0.0, 0.2117], ["Si", 0.1667, 0.3333, 0.2117], ["Si", 0.3333, 0.6667, 0.2117], ["Si", 0.3333, 0.1667, 0.2117], ["Si", 0.5, 0.5, 0.2117], ["Si", 0.6667, 0.8333, 0.2117], ["Si", 0.5, 1.0, 0.2117], ["Si", 0.6667, 0.3333, 0.2117], ["Si", 0.8333, 0.6667, 0.2117], ["Si", 0.8333, 0.1667, 0.2117], ["C", 0.1667, 0.6667, 0.225], ["C", 0.3333, 0.0, 0.225], ["C", 0.1667, 0.1667, 0.225], ["C", 0.3333, 0.5, 0.225], ["C", 0.5, 0.8333, 0.225], ["C", 0.5, 0.3333, 0.225], ["C", 0.6667, 0.6667, 0.225], ["C", 0.8333, 0.0, 0.225], ["C", 0.6667, 0.1667, 0.225], ["C", 0.8333, 0.5, 0.225], ["C", 0.0, 0.8333, 0.225], ["C", 0.0, 0.3333, 0.225], ["H", 0.1667, 0.6667, 0.2474], ["H", 0.3333, 0.0, 0.2474], ["H", 0.1667, 0.1667, 0.2474], ["H", 0.3333, 0.5, 0.2474], ["H", 0.5, 0.8333, 0.2474], ["H", 0.5, 0.3333, 0.2474], ["H", 0.6667, 0.6667, 0.2474], ["H", 0.8333, 0.0, 0.2474], ["H", 0.6667, 0.1667, 0.2474], ["H", 0.8333, 0.5, 0.2474], ["H", 0.0, 0.8333, 0.2474], ["H", 0.0, 0.3333, 0.2474], ["B", 0.1252, 0.8558, 0.9368], ["O", 0.2207, 0.5802, 0.6639], ["O", 0.1815, 0.7584, 0.8068], ["O", 0.367, 0.886, 0.8797], ["O", 0.169, 0.8617, 0.9638], ["O", 0.2546, 0.1839, 0.8583], ["Dy", 0.8386, 0.4965, 0.6354], ["B", 0.7723, 0.4645, 0.7086], ["O", 0.8382, 0.4993, 0.9259], ["B", 0.1149, 0.6604, 0.8284], ["B", 0.0083, 0.897, 0.6694], ["O", 0.7385, 0.3238, 0.704], ["O", 0.4955, 0.2737, 0.8158], ["Dy", 0.1832, 0.861, 0.7278], ["O", 0.146, 0.9715, 0.9205], ["O", 0.595, 0.0671, 0.8956], ["O", 0.2708, 0.625, 0.7816], ["B", 0.299, 0.1608, 0.7221], ["B", 0.8008, 0.7949, 0.9049], ["O", 0.8388, 0.1652, 0.9651], ["B", 0.4219, 0.4467, 0.7143], ["O", 0.1301, 0.0103, 0.6622], ["B", 0.1031, 0.1045, 0.8599], ["B", 0.0323, 0.308, 0.6955], ["B", 0.9158, 0.6398, 0.918], ["Dy", 0.4059, 0.6921, 0.7396], ["O", 0.2178, 0.5352, 0.922], ["Dy", 0.2768, 0.786, 0.6412], ["O", 0.0446, 0.6829, 0.6618], ["O", 0.9172, 0.9188, 0.7965], ["O", 0.9732, 0.9644, 0.6098], ["B", 0.7979, 0.267, 0.6857], ["O", 0.0021, 0.5233, 0.8242], ["O", 0.5103, 0.5476, 0.9662], ["O", 0.8452, 0.7042, 0.9038], ["B", 0.9572, 0.6844, 0.6811], ["O", 0.1894, 0.3538, 0.6124], ["B", 0.9276, 0.9399, 0.8258], ["O", 0.6644, 0.8539, 0.6117], ["O", 0.1314, 0.1843, 0.9275], ["O", 0.2174, 0.95, 0.8541], ["O", 0.0829, 0.4488, 0.7032], ["O", 0.6145, 0.8966, 0.7444], ["O", 0.5154, 0.9952, 0.9645], ["O", 0.89, 0.8274, 0.652], ["O", 0.8175, 0.7402, 0.7589], ["O", 0.1585, 0.7048, 0.8553], ["B", 0.7868, 0.6848, 0.8349], ["B", 0.1563, 0.1746, 0.9576], ["B", 0.5494, 0.6786, 0.9544], ["O", 0.2536, 0.7008, 0.7085], ["Dy", 0.7143, 0.3764, 0.8347], ["O", 0.8784, 0.0803, 0.7504], ["B", 0.1887, 0.5785, 0.6909], ["O", 0.3087, 0.8415, 0.7626], ["B", 0.2475, 0.8452, 0.863], ["O", 0.6912, 0.0174, 0.6493], ["O", 0.0433, 0.0547, 0.8853], ["O", 0.3543, 0.4504, 0.6888], ["O", 0.837, 0.6303, 0.9668], ["O", 0.1147, 0.2452, 0.6887], ["O", 0.3206, 0.2466, 0.666], ["O", 0.8263, 0.5548, 0.6851], ["O", 0.4981, 0.7781, 0.6507], ["B", 0.8406, 0.7743, 0.7865], ["O", 0.4444, 0.137, 0.8715], ["O", 0.003, 0.5141, 0.6102], ["B", 0.3094, 0.0937, 0.8607], ["O", 0.7876, 0.6641, 0.8057], ["O", 0.7557, 0.5182, 0.7332], ["O", 0.3032, 0.6488, 0.9663], ["O", 0.0584, 0.7222, 0.9238], ["B", 0.7383, 0.1933, 0.8896], ["O", 0.2923, 0.1841, 0.9658], ["B", 0.2803, 0.0965, 0.6691], ["O", 0.0292, 0.0398, 0.9676], ["B", 0.4691, 0.0304, 0.882], ["O", 0.9983, 0.6863, 0.7458], ["O", 0.8848, 0.2164, 0.6957], ["O", 0.5167, 0.5171, 0.6103], ["Dy", 0.018, 0.3522, 0.9356], ["O", 0.5021, 0.5691, 0.7278], ["O", 0.8248, 0.1836, 0.6121], ["B", 0.6145, 0.8785, 0.6371], ["O", 0.3232, 0.6682, 0.609], ["O", 0.4761, 0.6904, 0.9318], ["O", 0.2679, 0.2635, 0.7989], ["O", 0.4697, 0.0144, 0.6115], ["O", 0.6988, 0.3656, 0.9662], ["O", 0.3046, 0.0749, 0.7004], ["B", 0.8583, 0.6477, 0.7459], ["O", 0.8174, 0.3239, 0.8009], ["B", 0.3827, 0.2701, 0.8073], ["B", 0.8258, 0.4929, 0.9563], ["Dy", 0.3637, 0.5258, 0.6372], ["O", 0.736, 0.573, 0.8517], ["O", 0.833, 0.2021, 0.9095], ["O", 0.7817, 0.2669, 0.6566], ["Dy", 0.0997, 0.1882, 0.7673], ["O", 0.2192, 0.4229, 0.7541], ["O", 0.7548, 0.8797, 0.9084], ["O", 0.3663, 0.0493, 0.6523], ["B", 0.109, 0.0704, 0.9114], ["O", 0.8486, 0.6987, 0.6102], ["O", 0.153, 0.3081, 0.9682], ["O", 0.6566, 0.8103, 0.9663], ["O", 0.0237, 0.0758, 0.8354], ["O", 0.9909, 0.8151, 0.6948], ["O", 0.7571, 0.2724, 0.8672], ["B", 0.9067, 0.8353, 0.623], ["O", 0.0604, 0.3861, 0.7909], ["O", 0.3843, 0.3085, 0.724], ["O", 0.2031, 0.0839, 0.7432], ["O", 0.6687, 0.3458, 0.6103], ["O", 0.8506, 0.829, 0.8439], ["O", 0.3498, 0.1597, 0.6099], ["B", 0.3252, 0.62, 0.9386], ["B", 0.2495, 0.7469, 0.7836], ["B", 0.7661, 0.1502, 0.6379], ["O", 0.9636, 0.4863, 0.9669], ["B", 0.3963, 0.0806, 0.6239], ["O", 0.1689, 0.8388, 0.6093], ["B", 0.747, 0.9882, 0.7468], ["B", 0.2576, 0.3069, 0.6807], ["Dy", 0.6735, 0.0017, 0.936], ["B", 0.9562, 0.4096, 0.8043], ["B", 0.181, 0.4776, 0.7753]]}, "structure_after_r2scan": {"lattice_angstrom": [[9.228, 5.328, 0.0], [-9.228, 5.328, 0.0], [0.0, 0.0, 47.574]], "sites_fractional": [["Si", 0.0019, 0.5007, 0.576], ["Si", 0.1667, 0.8314, 0.5758], ["Si", 0.9969, 0.9944, 0.5756], ["Si", 0.1686, 0.3334, 0.5774], ["Si", 0.3301, 0.6634, 0.5746], ["Si", 0.3348, 0.1653, 0.5754], ["Si", 0.5042, 0.5008, 0.5759], ["Si", 0.6632, 0.8346, 0.577], ["Si", 0.4936, 0.0015, 0.5758], ["Si", 0.6646, 0.3335, 0.5762], ["Si", 0.8352, 0.6709, 0.5743], ["Si", 0.832, 0.1676, 0.5767], ["C", 0.1659, 0.6658, 0.5619], ["C", 0.3308, 0.9991, 0.5617], ["C", 0.1651, 0.1637, 0.5643], ["C", 0.335, 0.4991, 0.5625], ["C", 0.4981, 0.8354, 0.5637], ["C", 0.4993, 0.3326, 0.5624], ["C", 0.6683, 0.6711, 0.563], ["C", 0.8319, 0.0004, 0.5638], ["C", 0.6648, 0.1656, 0.5635], ["C", 0.8328, 0.5014, 0.5631], ["C", 0.0015, 0.8332, 0.5618], ["C", 0.9997, 0.3319, 0.5636], ["Si", 0.1662, 0.6663, 0.5229], ["Si", 0.3328, 0.9996, 0.5227], ["Si", 0.1663, 0.166, 0.5237], ["Si", 0.3333, 0.4994, 0.5232], ["Si", 0.4999, 0.8341, 0.5234], ["Si", 0.4997, 0.3331, 0.5231], ["Si", 0.6668, 0.6677, 0.5232], ["Si", 0.833, 0.0001, 0.5235], ["Si", 0.6661, 0.1662, 0.5234], ["Si", 0.8332, 0.5004, 0.5232], ["Si", 0.0006, 0.8333, 0.5227], ["Si", 0.0002, 0.333, 0.5237], ["C", 0.1667, 0.5, 0.51], ["C", 0.3333, 0.8333, 0.51], ["C", 0.1667, 1.0, 0.51], ["C", 0.3333, 0.3333, 0.51], ["C", 0.5, 0.6667, 0.51], ["C", 0.5, 0.1667, 0.51], ["C", 0.6667, 0.5, 0.51], ["C", 0.8333, 0.8333, 0.51], ["C", 0.6667, 1.0, 0.51], ["C", 0.8333, 0.3333, 0.51], ["C", 0.0, 0.6667, 0.51], ["C", 0.0, 0.1667, 0.51], ["Si", 0.1667, 0.5, 0.4702], ["Si", 0.3333, 0.8333, 0.4702], ["Si", 0.1667, 1.0, 0.4702], ["Si", 0.3333, 0.3333, 0.4702], ["Si", 0.5, 0.6667, 0.4702], ["Si", 0.5, 0.1667, 0.4702], ["Si", 0.6667, 0.5, 0.4702], ["Si", 0.8333, 0.8333, 0.4702], ["Si", 0.6667, 1.0, 0.4702], ["Si", 0.8333, 0.3333, 0.4702], ["Si", 0.0, 0.6667, 0.4702], ["Si", 0.0, 0.1667, 0.4702], ["C", 0.1667, 0.6667, 0.4569], ["C", 0.3333, 0.0, 0.4569], ["C", 0.1667, 0.1667, 0.4569], ["C", 0.3333, 0.5, 0.4569], ["C", 0.5, 0.8333, 0.4569], ["C", 0.5, 0.3333, 0.4569], ["C", 0.6667, 0.6667, 0.4569], ["C", 0.8333, 0.0, 0.4569], ["C", 0.6667, 0.1667, 0.4569], ["C", 0.8333, 0.5, 0.4569], ["C", 0.0, 0.8333, 0.4569], ["C", 0.0, 0.3333, 0.4569], ["Si", 0.1667, 0.6667, 0.4172], ["Si", 0.3333, 0.0, 0.4172], ["Si", 0.1667, 0.1667, 0.4172], ["Si", 0.3333, 0.5, 0.4172], ["Si", 0.5, 0.8333, 0.4172], ["Si", 0.5, 0.3333, 0.4172], ["Si", 0.6667, 0.6667, 0.4172], ["Si", 0.8333, 0.0, 0.4172], ["Si", 0.6667, 0.1667, 0.4172], ["Si", 0.8333, 0.5, 0.4172], ["Si", 0.0, 0.8333, 0.4172], ["Si", 0.0, 0.3333, 0.4172], ["C", 1.0, 0.5, 0.4041], ["C", 0.1667, 0.8333, 0.4041], ["C", 0.0, 0.0, 0.4041], ["C", 0.1667, 0.3333, 0.4041], ["C", 0.3333, 0.6667, 0.4041], ["C", 0.3333, 0.1667, 0.4041], ["C", 0.5, 0.5, 0.4041], ["C", 0.6667, 0.8333, 0.4041], ["C", 0.5, 1.0, 0.4041], ["C", 0.6667, 0.3333, 0.4041], ["C", 0.8333, 0.6667, 0.4041], ["C", 0.8333, 0.1667, 0.4041], ["Si", 1.0, 0.5, 0.3643], ["Si", 0.1667, 0.8333, 0.3643], ["Si", 0.0, 0.0, 0.3643], ["Si", 0.1667, 0.3333, 0.3643], ["Si", 0.3333, 0.6667, 0.3643], ["Si", 0.3333, 0.1667, 0.3643], ["Si", 0.5, 0.5, 0.3643], ["Si", 0.6667, 0.8333, 0.3643], ["Si", 0.5, 1.0, 0.3643], ["Si", 0.6667, 0.3333, 0.3643], ["Si", 0.8333, 0.6667, 0.3643], ["Si", 0.8333, 0.1667, 0.3643], ["C", 0.1667, 0.6667, 0.3511], ["C", 0.3333, 0.0, 0.3511], ["C", 0.1667, 0.1667, 0.3511], ["C", 0.3333, 0.5, 0.3511], ["C", 0.5, 0.8333, 0.3511], ["C", 0.5, 0.3333, 0.3511], ["C", 0.6667, 0.6667, 0.3511], ["C", 0.8333, 0.0, 0.3511], ["C", 0.6667, 0.1667, 0.3511], ["C", 0.8333, 0.5, 0.3511], ["C", 0.0, 0.8333, 0.3511], ["C", 0.0, 0.3333, 0.3511], ["H", 0.1667, 0.6667, 0.3286], ["H", 0.3333, 0.0, 0.3286], ["H", 0.1667, 0.1667, 0.3286], ["H", 0.3333, 0.5, 0.3286], ["H", 0.5, 0.8333, 0.3286], ["H", 0.5, 0.3333, 0.3286], ["H", 0.6667, 0.6667, 0.3286], ["H", 0.8333, 0.0, 0.3286], ["H", 0.6667, 0.1667, 0.3286], ["H", 0.8333, 0.5, 0.3286], ["H", 0.0, 0.8333, 0.3286], ["H", 0.0, 0.3333, 0.3286], ["Si", 0.9957, 0.4984, 0.0019], ["Si", 0.1671, 0.8381, 0.9981], ["Si", 0.0032, 0.0042, 0.0006], ["Si", 0.1655, 0.3296, 0.0023], ["Si", 0.3278, 0.6632, 0.0], ["Si", 0.3277, 0.1691, 0.999], ["Si", 0.5022, 0.5049, 0.0002], ["Si", 0.6668, 0.829, 0.002], ["Si", 0.5023, 0.9995, 0.998], ["Si", 0.6702, 0.3351, 0.0], ["Si", 0.8352, 0.6598, 0.0002], ["Si", 0.8337, 0.1671, 0.9998], ["C", 0.1647, 0.6693, 0.0123], ["C", 0.3349, 0.0025, 0.0112], ["C", 0.1662, 0.1663, 0.0156], ["C", 0.3328, 0.4994, 0.0133], ["C", 0.4981, 0.8302, 0.0127], ["C", 0.4999, 0.3346, 0.0112], ["C", 0.6705, 0.6655, 0.0138], ["C", 0.8323, 0.9988, 0.0128], ["C", 0.6664, 0.1663, 0.0127], ["C", 0.8325, 0.498, 0.0155], ["C", 0.9994, 0.8332, 0.0119], ["C", 0.0003, 0.3335, 0.0137], ["Si", 0.1663, 0.6678, 0.0526], ["Si", 0.3337, 0.0006, 0.0519], ["Si", 0.1667, 0.1663, 0.0539], ["Si", 0.3334, 0.4998, 0.053], ["Si", 0.4993, 0.8328, 0.0526], ["Si", 0.4997, 0.3334, 0.0522], ["Si", 0.6677, 0.6661, 0.0532], ["Si", 0.8331, 0.9998, 0.0529], ["Si", 0.6665, 0.1666, 0.0525], ["Si", 0.833, 0.4996, 0.0538], ["Si", 1.0, 0.8331, 0.0524], ["Si", 0.9995, 0.3331, 0.0532], ["C", 0.1667, 0.5, 0.066], ["C", 0.3333, 0.8333, 0.066], ["C", 0.1667, 1.0, 0.066], ["C", 0.3333, 0.3333, 0.066], ["C", 0.5, 0.6667, 0.066], ["C", 0.5, 0.1667, 0.066], ["C", 0.6667, 0.5, 0.066], ["C", 0.8333, 0.8333, 0.066], ["C", 0.6667, 1.0, 0.066], ["C", 0.8333, 0.3333, 0.066], ["C", 0.0, 0.6667, 0.066], ["C", 0.0, 0.1667, 0.066], ["Si", 0.1667, 0.5, 0.1059], ["Si", 0.3333, 0.8333, 0.1059], ["Si", 0.1667, 1.0, 0.1059], ["Si", 0.3333, 0.3333, 0.1059], ["Si", 0.5, 0.6667, 0.1059], ["Si", 0.5, 0.1667, 0.1059], ["Si", 0.6667, 0.5, 0.1059], ["Si", 0.8333, 0.8333, 0.1059], ["Si", 0.6667, 1.0, 0.1059], ["Si", 0.8333, 0.3333, 0.1059], ["Si", 0.0, 0.6667, 0.1059], ["Si", 0.0, 0.1667, 0.1059], ["C", 0.1667, 0.6667, 0.1191], ["C", 0.3333, 0.0, 0.1191], ["C", 0.1667, 0.1667, 0.1191], ["C", 0.3333, 0.5, 0.1191], ["C", 0.5, 0.8333, 0.1191], ["C", 0.5, 0.3333, 0.1191], ["C", 0.6667, 0.6667, 0.1191], ["C", 0.8333, 0.0, 0.1191], ["C", 0.6667, 0.1667, 0.1191], ["C", 0.8333, 0.5, 0.1191], ["C", 0.0, 0.8333, 0.1191], ["C", 0.0, 0.3333, 0.1191], ["Si", 0.1667, 0.6667, 0.1588], ["Si", 0.3333, 0.0, 0.1588], ["Si", 0.1667, 0.1667, 0.1588], ["Si", 0.3333, 0.5, 0.1588], ["Si", 0.5, 0.8333, 0.1588], ["Si", 0.5, 0.3333, 0.1588], ["Si", 0.6667, 0.6667, 0.1588], ["Si", 0.8333, 0.0, 0.1588], ["Si", 0.6667, 0.1667, 0.1588], ["Si", 0.8333, 0.5, 0.1588], ["Si", 0.0, 0.8333, 0.1588], ["Si", 0.0, 0.3333, 0.1588], ["C", 1.0, 0.5, 0.1719], ["C", 0.1667, 0.8333, 0.1719], ["C", 0.0, 0.0, 0.1719], ["C", 0.1667, 0.3333, 0.1719], ["C", 0.3333, 0.6667, 0.1719], ["C", 0.3333, 0.1667, 0.1719], ["C", 0.5, 0.5, 0.1719], ["C", 0.6667, 0.8333, 0.1719], ["C", 0.5, 1.0, 0.1719], ["C", 0.6667, 0.3333, 0.1719], ["C", 0.8333, 0.6667, 0.1719], ["C", 0.8333, 0.1667, 0.1719], ["Si", 1.0, 0.5, 0.2117], ["Si", 0.1667, 0.8333, 0.2117], ["Si", 0.0, 0.0, 0.2117], ["Si", 0.1667, 0.3333, 0.2117], ["Si", 0.3333, 0.6667, 0.2117], ["Si", 0.3333, 0.1667, 0.2117], ["Si", 0.5, 0.5, 0.2117], ["Si", 0.6667, 0.8333, 0.2117], ["Si", 0.5, 1.0, 0.2117], ["Si", 0.6667, 0.3333, 0.2117], ["Si", 0.8333, 0.6667, 0.2117], ["Si", 0.8333, 0.1667, 0.2117], ["C", 0.1667, 0.6667, 0.225], ["C", 0.3333, 0.0, 0.225], ["C", 0.1667, 0.1667, 0.225], ["C", 0.3333, 0.5, 0.225], ["C", 0.5, 0.8333, 0.225], ["C", 0.5, 0.3333, 0.225], ["C", 0.6667, 0.6667, 0.225], ["C", 0.8333, 0.0, 0.225], ["C", 0.6667, 0.1667, 0.225], ["C", 0.8333, 0.5, 0.225], ["C", 0.0, 0.8333, 0.225], ["C", 0.0, 0.3333, 0.225], ["H", 0.1667, 0.6667, 0.2474], ["H", 0.3333, 0.0, 0.2474], ["H", 0.1667, 0.1667, 0.2474], ["H", 0.3333, 0.5, 0.2474], ["H", 0.5, 0.8333, 0.2474], ["H", 0.5, 0.3333, 0.2474], ["H", 0.6667, 0.6667, 0.2474], ["H", 0.8333, 0.0, 0.2474], ["H", 0.6667, 0.1667, 0.2474], ["H", 0.8333, 0.5, 0.2474], ["H", 0.0, 0.8333, 0.2474], ["H", 0.0, 0.3333, 0.2474], ["B", 0.1302, 0.8515, 0.9365], ["O", 0.2128, 0.5464, 0.6612], ["O", 0.2303, 0.695, 0.7995], ["O", 0.4016, 0.8459, 0.8721], ["O", 0.1697, 0.8566, 0.9635], ["O", 0.2898, 0.1486, 0.8551], ["Dy", 0.8369, 0.4863, 0.6345], ["B", 0.7842, 0.4469, 0.7083], ["O", 0.8472, 0.4888, 0.9261], ["B", 0.1498, 0.6131, 0.8219], ["B", 0.0236, 0.8921, 0.6699], ["O", 0.7433, 0.3065, 0.7028], ["O", 0.5447, 0.2892, 0.8134], ["Dy", 0.2014, 0.8409, 0.7263], ["O", 0.1568, 0.9671, 0.9192], ["O", 0.6207, 0.0298, 0.8915], ["O", 0.2539, 0.555, 0.7615], ["B", 0.3188, 0.1388, 0.7252], ["B", 0.8132, 0.7925, 0.9088], ["O", 0.8412, 0.1664, 0.9655], ["B", 0.4286, 0.4195, 0.7245], ["O", 0.1399, 0.0157, 0.6644], ["B", 0.1413, 0.0903, 0.8578], ["B", 0.0394, 0.2999, 0.6964], ["B", 0.919, 0.6301, 0.9187], ["Dy", 0.4358, 0.6839, 0.7253], ["O", 0.2215, 0.5318, 0.9216], ["Dy", 0.2791, 0.7719, 0.6406], ["O", 0.0493, 0.6662, 0.6609], ["O", 0.936, 0.8813, 0.7981], ["O", 0.9742, 0.958, 0.61], ["B", 0.8048, 0.2507, 0.6849], ["O", 0.025, 0.4832, 0.8189], ["O", 0.5118, 0.545, 0.966], ["O", 0.8374, 0.6879, 0.9063], ["B", 0.9664, 0.671, 0.6808], ["O", 0.1842, 0.34, 0.6109], ["B", 0.9652, 0.9096, 0.8269], ["O", 0.6585, 0.8388, 0.6117], ["O", 0.1389, 0.1802, 0.9269], ["O", 0.2434, 0.9098, 0.8494], ["O", 0.0835, 0.4421, 0.7031], ["O", 0.6474, 0.8804, 0.7286], ["O", 0.5181, 0.9938, 0.9643], ["O", 0.9063, 0.8204, 0.6524], ["O", 0.8271, 0.7013, 0.7623], ["O", 0.192, 0.6669, 0.8482], ["B", 0.8525, 0.6575, 0.8383], ["B", 0.1583, 0.17, 0.9574], ["B", 0.5515, 0.6762, 0.9545], ["O", 0.2581, 0.696, 0.701], ["Dy", 0.7553, 0.3487, 0.8327], ["O", 0.8987, 0.0264, 0.7483], ["B", 0.1825, 0.5612, 0.6875], ["O", 0.3435, 0.7974, 0.7554], ["B", 0.2788, 0.8058, 0.8567], ["O", 0.6931, 0.0035, 0.6492], ["O", 0.08, 0.0675, 0.8829], ["O", 0.3678, 0.4441, 0.6992], ["O", 0.8389, 0.6255, 0.9663], ["O", 0.1289, 0.2485, 0.6887], ["O", 0.34, 0.2519, 0.6706], ["O", 0.8345, 0.5431, 0.6856], ["O", 0.4997, 0.7624, 0.6521], ["B", 0.8625, 0.735, 0.7893], ["O", 0.4768, 0.0956, 0.8644], ["O", 0.0025, 0.5065, 0.6099], ["B", 0.3381, 0.0532, 0.8561], ["O", 0.8318, 0.6306, 0.8089], ["O", 0.775, 0.4959, 0.7339], ["O", 0.3048, 0.6449, 0.966], ["O", 0.062, 0.7183, 0.9229], ["B", 0.7621, 0.1606, 0.8866], ["O", 0.2935, 0.1799, 0.9657], ["B", 0.2919, 0.0962, 0.6707], ["O", 0.0296, 0.0361, 0.967], ["B", 0.5008, 0.99, 0.8758], ["O", 0.0182, 0.6707, 0.746], ["O", 0.8932, 0.2032, 0.6957], ["O", 0.5204, 0.508, 0.6095], ["Dy", 0.0195, 0.3522, 0.9368], ["O", 0.5005, 0.5358, 0.7404], ["O", 0.8249, 0.1705, 0.6115], ["B", 0.6139, 0.8633, 0.6374], ["O", 0.3255, 0.6577, 0.6087], ["O", 0.4798, 0.6893, 0.9317], ["O", 0.3058, 0.2531, 0.797], ["O", 0.4682, 0.0064, 0.6115], ["O", 0.7006, 0.361, 0.9662], ["O", 0.3142, 0.06, 0.7014], ["B", 0.8755, 0.6215, 0.747], ["O", 0.8386, 0.2804, 0.7973], ["B", 0.4264, 0.2737, 0.8051], ["B", 0.8289, 0.4868, 0.9569], ["Dy", 0.3568, 0.5026, 0.6344], ["O", 0.82, 0.5491, 0.8551], ["O", 0.8445, 0.194, 0.9096], ["O", 0.7904, 0.2534, 0.6561], ["Dy", 0.1024, 0.1234, 0.7733], ["O", 0.1863, 0.3158, 0.7474], ["O", 0.7839, 0.8902, 0.9112], ["O", 0.3715, 0.048, 0.6526], ["B", 0.1283, 0.0726, 0.9107], ["O", 0.8509, 0.6922, 0.6103], ["O", 0.1535, 0.3042, 0.9678], ["O", 0.6593, 0.8082, 0.9663], ["O", 0.0595, 0.0518, 0.8328], ["O", 0.0093, 0.8047, 0.6945], ["O", 0.7882, 0.2218, 0.8616], ["B", 0.9145, 0.8291, 0.6231], ["O", 0.0841, 0.3408, 0.7882], ["O", 0.4111, 0.2834, 0.7281], ["O", 0.2268, 0.0531, 0.7464], ["O", 0.6675, 0.3357, 0.6101], ["O", 0.9106, 0.803, 0.8462], ["O", 0.3501, 0.154, 0.61], ["B", 0.3281, 0.6167, 0.9385], ["B", 0.2704, 0.6835, 0.7729], ["B", 0.7697, 0.1363, 0.6374], ["O", 0.9662, 0.4834, 0.9675], ["B", 0.397, 0.0748, 0.6239], ["O", 0.1716, 0.8312, 0.6097], ["B", 0.7744, 0.9553, 0.738], ["B", 0.275, 0.3103, 0.6859], ["Dy", 0.6817, 1.0, 0.9379], ["B", 0.978, 0.3648, 0.8001], ["B", 0.1753, 0.4052, 0.765]]}, "definitions": "The barrier for holes is the channel's valence edge less the insulator's, and that for electrons is the insulator's conduction edge less the channel's. By our own rule, the glass's valence edge passes over one filled level for every 20 anions, which in oxides usually puts it 0.2 to 0.7 eV under the highest, and with nitrogen can put it further. Its conduction edge passes over up to as many empty levels that are spread over fewer than ten atoms.", "run_times": ["r²SCAN and HSE06 on the channel's crystal in our DFT code (8 atoms): 8 s on 16 vCPUs (Intel Xeon).", "melt, quench and vibrations of the glass with PET-MAD, 6 runs (125 atoms): 2,394 to 2,657 s each on 4 vCPUs (AMD EPYC).", "r²SCAN relaxation of the glass in our DFT code, 6 runs (125 atoms): 428 to 557 s each on 16 vCPUs (AMD EPYC, Intel Xeon).", "levels of the glass in our DFT code, once with HSE06 and twice with dielectric-dependent PBE0, 6 runs (125 atoms): 253 to 632 s each on 16 vCPUs (AMD EPYC, Intel Xeon).", "melt and quench of the insulator on the channel with PET-MAD, 10 runs (295 atoms): 1,075 to 2,042 s each on 16 vCPUs (AMD EPYC, Intel Xeon).", "r²SCAN relaxation of the stack in our DFT code, 10 runs (391 atoms): 254 to 559 s each on 16 vCPUs (AMD EPYC, Intel Xeon)."]}